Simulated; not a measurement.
{"material": "amorphous Si₈₇Ca₁₃ oxynitride with 66% N", "nominal_atomic_percent": {"Ca": 5.4, "N": 38.57, "O": 19.87, "Si": 36.16}, "how_its_cells_were_made": "The learned potential PET-MAD-S 1.6 cooled 6 melts of about 100 atoms (starting temperature 3200 to 4100 K) at 70 to 90 K/ps, with its pressure corrected to DFT's, to 45% of their starting temperature, and then to 300 K in a few ps. VASP, in r²SCAN+rVV10 without spin, then relaxed each glass's atoms and volume at 0 K. Springs kept the hot anions from pairing. So fast a quench leaves more disorder than a real glass has, and the composition may really crystallise or unmix.", "cell": "Number 5 of 6. One cell's values scatter about the glass's.", "atoms_in_the_cell": {"Ca": 5, "N": 38, "O": 20, "Si": 36}, "structure": {"method": "A learned potential's quench, last relaxed in r²SCAN+rVV10 by our DFT code.", "cubic_cell_side_angstrom": 10.675, "positions_angstrom": {"Ca": [[3.75, 1.36, 9.73], [7.64, 7.69, 4.59], [0.11, 4.7, 5.68], [9.38, 6.65, 0.25], [2.49, 8.05, 8.65]], "N": [[0.88, 1.47, 3.77], [0.7, 6.65, 9.65], [5.3, 4.04, 2.5], [8.46, 0.46, 7.76], [5.22, 6.16, 0.76], [10.13, 4.35, 10.09], [9.3, 3.15, 3.65], [1.82, 2.7, 9.9], [7.71, 4.09, 0.99], [8.74, 1.99, 9.59], [0.48, 9.24, 4.3], [5.2, 4.19, 10.08], [7.05, 10.1, 5.68], [1.79, 4.89, 1.09], [7.59, 4.25, 8.86], [3.43, 2.56, 4.62], [2.68, 0.31, 5.51], [4.46, 8.95, 1.7], [9.42, 0.6, 5.22], [1.19, 6.88, 2.87], [7.56, 9.67, 2.97], [3.27, 5.44, 3.8], [4.33, 9.23, 6.72], [8.81, 3.07, 6.57], [1.56, 8.32, 6.52], [5.99, 1.83, 8.99], [4.69, 6.68, 6.01], [7.74, 5.53, 3.41], [5.53, 6.97, 3.33], [9.23, 8.58, 6.55], [3.2, 8.51, 4.16], [5.55, 4.45, 4.88], [4.9, 7.2, 8.79], [7.3, 5.81, 6.58], [5.24, 10.43, 4.2], [9.45, 5.9, 7.7], [10.07, 6.76, 4.87], [1.05, 4.4, 7.7]], "O": [[7.22, 1.69, 4.27], [8.18, 7.75, 9.17], [8.96, 9.32, 0.41], [3.2, 0.41, 2.78], [6.79, 8.13, 7.15], [5.28, 4.16, 7.46], [1.77, 9.28, 1.87], [2.74, 7.46, 0.42], [6.87, 8.05, 0.79], [3.09, 5.58, 9.51], [0.32, 1.8, 7.76], [2.88, 2.27, 7.52], [9.95, 10.63, 2.43], [5.04, 1.18, 6.51], [0.15, 2.75, 1.46], [6.89, 10.18, 9.76], [2.98, 9.9, 10.14], [1.13, 4.11, 3.55], [9.88, 5.37, 2.22], [9.4, 7.88, 2.37]], "Si": [[9.39, 1.88, 7.94], [8.58, 10.2, 6.39], [4.15, 9.78, 3.16], [8.56, 3.62, 10.15], [10.5, 0.12, 3.96], [4.13, 6.88, 4.37], [8.91, 9.45, 2.05], [0.86, 3.59, 0.25], [1.6, 8.46, 3.26], [5.39, 10.36, 5.93], [8.56, 4.39, 2.55], [6.02, 3.48, 8.79], [4.67, 5.89, 9.81], [0.2, 2.84, 3.05], [2.77, 9.27, 5.85], [2.52, 1.2, 4.03], [8.28, 4.64, 7.35], [10.18, 6.69, 3.21], [5.53, 7.57, 1.64], [2.0, 6.1, 10.58], [1.49, 2.89, 8.27], [5.68, 5.26, 6.34], [5.19, 7.79, 7.28], [6.93, 0.06, 4.05], [0.05, 8.15, 5.69], [4.24, 3.93, 3.93], [7.62, 8.86, 10.26], [6.15, 5.26, 3.49], [7.39, 0.94, 9.08], [8.23, 7.29, 7.5], [2.98, 9.01, 0.78], [0.09, 5.37, 8.7], [5.87, 4.51, 0.94], [1.91, 5.34, 2.74], [3.55, 1.69, 6.16], [8.62, 2.19, 4.98]]}}, "density": {"method": "The volume that VASP's r²SCAN+rVV10 gave after the learned potential's quench.", "known_error": "It was 4% from the measured density (root mean square) in 45 oxide glasses and dense films.", "g_per_cm3": 2.82}, "thermal_conductivity": {"method": "Calculated by the harmonic theory of Allen and Feldman, in r²SCAN+rVV10 without spin, by our plane-wave PAW DFT code. That relaxed the cell's atoms again at its volume, to 0.003 eV/Å, and found its force constants by perturbation theory, at 500 eV and Γ. They were interpolated to 4×4×4 wavevectors, with the long-ranged forces of the Born charges. A mode's diffusivity sums its couplings to the others by the heat flux, and we gave that sum's delta function a Gaussian's standard deviation of 1.7 meV, which is four spacings of the lower half of the modes. The modes have Bose–Einstein statistics, and the structure is frozen at every temperature. Anharmonicity, the long free paths of sound waves, any electrons' heat and a film's interfaces are left out.", "known_error": "It usually reads low, and it failed its check on films. For about 55 bulk oxide glasses at room temperature, it gave a median 0.8 of the measured value, and 0.65 to 1.1 for eight in ten. About a quarter of those were measured as diffusivities, which we multiplied by our own heat capacities. For 19 oxide and nitride films the median was 0.8 too, but that range was 0.5 to 1.6, and it predicted the changes between one laboratory's films no better than assuming none. In–Zn and In–Ga–Zn oxides read 0.45 to 0.75, and no oxide of Hf or Zr could be checked. Other temperatures are nearly unchecked, and the cold values can be much lower still, as Si₃N₄'s was at 100 K.", "cautions": ["Some of these results are doubtful; see the notes after them."], "at_300_k_w_per_m_k": 1.08, "along_x_y_and_z_at_300_k_w_per_m_k": [1.05, 1.03, 1.17], "by_temperature_w_per_m_k": {"100 K": 0.418, "150 K": 0.661, "200 K": 0.844, "250 K": 0.98, "300 K": 1.08, "400 K": 1.22, "500 K": 1.31, "600 K": 1.36}, "notes_on_the_results": {"cautions": ["In this cell, halving or doubling the Gaussian changes the value at 100 K by 10%."]}}, "dielectric_response": {"method": "Perturbation theory in r²SCAN+rVV10 by our DFT code, on a shifted 2×2×2 mesh, with the ions' part from the harmonic modes at Γ. One soft mode can dominate that part in a cell.", "known_error": "These weren't themselves checked against measurements. In 356 oxide cells both constants were a median 2% above those of a method in VASP, whose static constant erred by about 25% against measured oxides. That one was 1.6 to 1.8 times too high for five of nine films with much La or Zr, and only 0.4 to 0.6 of the four highest measured constants, those of Nb₂O₅, SrTa₂O₆, LaLuO₃ and a bismuth borate.", "electronic_dielectric_constant": 3.41, "static_dielectric_constant": 7.37, "mean_born_charges_e": {"Ca": 2.38, "N": -2.3, "O": -1.93, "Si": 3.17}}, "run_times": ["r²SCAN+rVV10 relaxation, perturbation theory with a field and Allen–Feldman sums in our DFT code (99 atoms): 356 s on 16 vCPUs (AMD EPYC)."]}